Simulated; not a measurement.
{"material": "Pd on AlAs(001)", "family": "semiconductors under one contact", "design": {"semiconductor": "AlAs", "face": "(001)", "contact": "Pd"}, "name": "Pd on AlAs(001)", "semiconductor": "AlAs", "semiconductor_face": "(001)", "contact": "Pd", "contact_structure": "fcc", "contact_space_group": "Fm-3m", "spin": "none, so any magnetic order is left out", "terminating_element": null, "segregated_element": null, "method": "Periodic cells of alternating semiconductor and contact, each with two interfaces and its own orientation of the contact, which takes the strain. The learned potential PET-MAD chose each cell's endings and arrangement. Our DFT code then relaxed all but the semiconductor's middle in r²SCAN (PAW, 480 eV). A barrier joins r²SCAN's Fermi level to the bulk's HSE06 band edges through the electrostatic potential in that middle, with spin–orbit coupling in the valence edge. It and the interface energy are means of the cell's two interfaces. The interface energy is against the bulk semiconductor and the strained contact, whose strain energy is the learned potential's, at the chemical potentials given, which are in the middle of any range that is left free, and against the pure element for any added atoms. That with no reservoir has each cell at the potentials that favour it least, of those that the two crystals allow. A relaxation has settled once its forces are under 0.12 eV/Å and the next step promises under 0.03 eV, or once they are under 0.35 eV/Å and two steps have gained under 0.03 eV.", "check_against_measurements": {"summary": "The calculated electron barriers were compared with 84 published values, for cleanly laid metals and a few silicides on 16 semiconductors, and their difference between two semiconductors under one contact was 0.42 eV off (root mean square), or 0.38 eV without two partly finished cases. Diamond, SiC, GaN and ZnO were then set aside, as their barriers had been 0.6 to 1.2 eV off in separate checks of changing the contact, and on the other eleven it was 0.30 eV off, against 0.58 eV for predicting none, with barriers that were 0.16 eV too low on average, and nearly 0.4 eV on ZnS, ZnTe and CdTe. The difference between two contacts on one III–V crystal was worse than predicting none, and so was that between two nitrides or other such compounds on Si or Ge. On Ge, counting a later comparison, six of the seven contacts that were calculated under 0.35 eV measure 0.49 to 0.60. The ordered alloys, InAs, GaSb, AlSb, AlP, BP, BAs, BeTe, CdSe, the polar faces of CdS, compound contacts on any of these but Si and Ge, hole barriers, interface energies and the effect of changing the face are unchecked.", "properties": {"electron barrier": {"bar": "missed, with an error in a change of 0.42 eV, against a bar of 0.40 and 1.50 for predicting no change, once two partly finished cases are counted", "least_change_taken_as_resolved": "0.45 eV"}}, "failed": {"a barrier's change between two contacts on one III–V crystal": "an error in a change of 0.22 eV, against a bar of 0.40 and 0.17 for predicting no change", "a barrier's change between two nitrides or other such compounds on Si or Ge": "an error in a change of 0.36 eV, against a bar of 0.40 and 0.26 for predicting no change"}}, "notes": ["arsenic's chemical potential is against its layers as r²SCAN relaxed them, which lie much further apart than in grey arsenic", "every interface is clean and at 0 K; the search lets the outer 3 to 4 Å of each crystal mix, which for a reactive metal can take up most or all of the contact, as that may be only 11 Å thick", "the search is short and can miss the lowest arrangement, and the barriers have no image lowering or band bending", "the k-mesh is shifted to leave out the zone's centre, so states at a band's very edge aren't sampled; a negative barrier means that the Fermi level lies in the band, and its size is rough", "VASP supplied the band edges' small steps from the k-mesh to the true extrema, and the spin–orbit shift"], "caution": "Some of these results are doubtful; see the notes after them.", "electron_barrier_eV": 0.97, "hole_barrier_eV": 1.02, "hse06_band_gap_eV": 1.99, "interface_energy_J_per_m2": -1.57, "interface_energy_with_no_reservoir_J_per_m2": -1.15, "values_are": "means over the cells", "cells_without_a_result": 0, "barrier_standard_error_eV": 0.07, "barrier_standard_error_is": "from the 0.14 eV by which such a contact's cells usually scatter", "chemical_potentials_against_the_elements_eV": {"Al": -0.63, "As": -0.63, "Pd": 0.0}, "cells": [{"contact_face": "(111)", "contact_strains_percent": [0.6, -3.2], "area_angstrom2": 96.7, "formula": "Al61As55Pd90", "electron_barrier_eV": 1.03, "hole_barrier_eV": 0.96, "interface_energy_J_per_m2": -1.69, "depth_of_the_deepest_atom_whose_bonding_differs_from_the_bulks_angstrom": 4.3, "k_mesh": [4, 2, 1], "largest_force_eV_per_angstrom": 0.086, "relaxation_settled": true, "thickest_mixed_layer_angstrom": 7.4, "contact_atoms": 90, "contact_atoms_over_3.6_angstrom_from_the_semiconductors": 13, "structure_from_the_learned_potential": {"lattice_angstrom": [[-8.028, 0.0, 0.0], [-4.014, -12.041, 0.0], [-2.181, -2.919, 39.386]], "species": ["Al", "Al", "Pd", "Pd", "Pd", "Pd", "Pd", "Pd", "Pd", "Pd", "Pd", "Pd", "Pd", "Pd", "Pd", "As", "As", "Al", "Pd", "Pd", "Al", "Al", "Al", "Al", "Pd", "Pd", "Pd", "Pd", "Pd", "Pd", "Pd", "Pd", "Al", "Pd", "Pd", "As", "As", "Pd", "Pd", "As", "As", "As", "Pd", "Al", "Pd", "Al", "Al", "Al", "Al", "Pd", "As", "As", "As", "As", "As", "As", "Al", "Al", "Al", "Al", "Al", "Al", "As", "As", "As", "As", "As", "As", "Al", "Al", "Al", "Al", "Al", "Al", "As", "As", "As", "As", "As", "As", "Al", "Al", "Al", "Al", "Al", "Al", "As", "As", "As", "As", "As", "As", "Al", "Al", "Al", "Al", "Al", "Al", "As", "As", "As", "As", "As", "As", "Al", "Al", "Al", "Al", "Al", "Al", "As", "As", "As", "As", "As", "As", "Al", "Al", "Al", "Al", "Al", "Al", "As", "As", "As", "As", "As", "As", "Al", "Al", "Al", "Pd", "Al", "Al", "Pd", "Pd", "Pd", "Pd", "Pd", "As", "As", "Pd", "As", "As", "Al", "Pd", "Pd", "Pd", "Pd", "Pd", "Pd", "Pd", "Pd", "Pd", "Pd", "Al", "Al", "As", "Al", "As", "Pd", "Pd", "Pd", "Pd", "Pd", "Pd", "Pd", "Pd", "Pd", "Pd", "Pd", "Pd", "Pd", "Al", "Al", "Al", "Pd", "Pd", "Pd", "Pd", "Pd", "Pd", "Pd", "Pd", "Pd", "Pd", "Pd", "Pd", "Pd", "Pd", "Pd", "Pd", "Pd", "Pd", "Pd", "Pd", "Pd", "Pd", "Pd", "Pd", "Pd", "Pd", "Pd", "Pd", "Pd", "Pd"], "cartesian_positions_angstrom": [[-2.107, -1.279, -16.912], [-3.305, -8.4, -16.776], [-7.312, -5.966, -16.482], [-7.454, -1.244, -16.463], [-4.674, -1.185, -16.424], [-7.458, -10.844, -16.421], [-8.736, -8.387, -16.388], [-4.55, -6.078, -16.378], [-8.73, -3.547, -16.438], [-3.317, -3.607, -16.423], [-9.957, -5.995, -16.413], [-5.988, -3.594, -16.359], [-4.793, -10.944, -16.386], [-5.945, -8.473, -16.254], [-10.137, -10.761, -16.23], [-6.021, -6.68, -14.568], [-11.437, -11.919, -14.48], [-7.504, -4.234, -14.437], [-3.827, -9.118, -14.438], [-1.771, -0.841, -14.5], [-3.836, -2.32, -14.417], [-6.29, -10.281, -14.383], [-9.226, -9.442, -14.271], [-2.999, -6.459, -14.281], [-8.475, -6.739, -14.032], [-8.412, -11.859, -13.983], [-6.294, -2.054, -13.993], [-4.785, -4.586, -13.852], [-1.933, -3.945, -13.872], [-5.946, -8.34, -12.801], [-10.567, -10.898, -12.439], [-10.265, -8.07, -12.449], [-0.999, -1.937, -12.42], [-5.338, -11.302, -12.222], [-6.876, -5.372, -12.089], [-3.504, -0.356, -11.813], [-3.395, -3.991, -11.801], [-8.002, -9.992, -11.697], [-4.172, -6.328, -11.671], [-6.796, -2.842, -11.712], [-8.048, -7.488, -11.646], [-4.093, -9.267, -11.292], [-9.064, -4.079, -11.056], [-2.44, -6.089, -10.024], [-2.906, -2.069, -10.156], [-9.83, -10.068, -10.042], [-6.249, -10.1, -9.967], [-5.7, -5.875, -9.881], [-5.39, -2.044, -9.831], [-8.085, -6.438, -9.424], [-2.01, -3.961, -8.619], [-2.109, -0.132, -8.622], [-6.044, -0.011, -8.59], [-10.061, -8.094, -8.52], [-6.048, -8.036, -8.537], [-5.921, -3.968, -8.39], [-0.07, -0.059, -7.211], [-8.04, -3.973, -7.122], [-8.05, -12.017, -7.119], [-8.045, -8.005, -7.065], [-4.04, -8.052, -7.075], [-3.939, -4.02, -7.026], [-8.037, -5.985, -5.682], [-8.032, -1.991, -5.691], [-3.997, -6.048, -5.667], [-4.0, -1.981, -5.67], [-8.033, -10.03, -5.676], [-4.03, -10.095, -5.724], [-6.021, -10.034, -4.257], [-6.021, -6.021, -4.257], [-10.034, -10.034, -4.257], [-2.007, -6.021, -4.257], [-2.007, -2.007, -4.257], [-6.021, -2.007, -4.257], [-6.021, -8.028, -2.838], [-6.021, -4.014, -2.838], [-10.034, -8.028, -2.838], [-2.007, -4.014, -2.838], [-2.007, 0.0, -2.838], [-6.021, 0.0, -2.838], [-4.014, -12.041, -1.419], [-4.014, -8.028, -1.419], [-8.028, -12.041, -1.419], [-8.028, -8.028, -1.419], [-8.028, -4.014, -1.419], [-4.014, -4.014, -1.419], [-4.014, -10.034, 0.0], [-4.014, -6.021, 0.0], [-8.028, -10.034, 0.0], [-8.028, -6.021, 0.0], [-8.028, -2.007, 0.0], [-4.014, -2.007, 0.0], [-6.021, -2.007, 1.419], [-10.034, -10.034, 1.419], [-2.007, -2.007, 1.419], [-6.021, -10.034, 1.419], [-6.021, -6.021, 1.419], [-2.007, -6.021, 1.419], [-10.034, -12.041, 2.838], [-10.034, -8.028, 2.838], [-6.021, -12.041, 2.838], [-6.021, -8.028, 2.838], [-6.021, -4.014, 2.838], [-2.007, -4.014, 2.838], [-4.014, -4.014, 4.257], [-8.028, -12.041, 4.257], [-8.028, -4.014, 4.257], [-4.014, -12.041, 4.257], [-4.014, -8.028, 4.257], [-8.028, -8.028, 4.257], [-4.037, -1.983, 5.685], [-8.02, -10.071, 5.714], [-8.053, -1.988, 5.696], [-4.012, -10.045, 5.738], [-3.979, -6.022, 5.65], [-8.026, -6.017, 5.644], [-6.0, -6.061, 7.002], [-10.012, -6.082, 7.073], [-2.043, -1.965, 7.104], [-6.043, -1.96, 7.102], [-10.013, -10.102, 7.162], [-6.03, -10.087, 7.176], [-5.968, -4.004, 8.402], [-2.019, -4.008, 8.43], [-6.13, -8.001, 8.454], [-9.88, -8.069, 8.537], [-6.095, -0.051, 8.684], [-2.012, -0.054, 8.728], [-4.036, -7.806, 9.626], [-7.985, -4.585, 9.694], [-4.01, -4.387, 9.845], [-7.944, -7.219, 9.959], [-4.087, -0.388, 10.139], [-8.163, -1.006, 10.194], [-6.693, -2.967, 11.05], [-1.438, -3.175, 11.171], [-10.518, -11.343, 11.125], [-10.012, -8.394, 11.343], [-6.015, -11.268, 11.357], [-9.609, -5.9, 11.336], [-6.378, -5.939, 11.364], [-3.979, -6.219, 11.434], [-4.198, -9.515, 11.554], [-4.045, -2.567, 11.569], [-8.131, -9.901, 11.753], [-6.312, -8.249, 12.322], [-4.276, -0.282, 12.669], [-8.183, -1.191, 12.716], [-9.983, -10.152, 13.531], [-5.554, -3.028, 13.62], [-3.47, -7.783, 13.666], [-9.721, -5.491, 13.654], [-6.824, -5.714, 13.685], [-4.649, -10.356, 13.754], [-2.659, -2.717, 13.776], [-8.133, -3.522, 13.708], [-8.648, -7.789, 13.783], [-2.103, -0.272, 13.903], [-4.264, -5.329, 14.077], [-6.304, -0.518, 14.103], [-7.366, -10.025, 14.263], [-8.264, -1.601, 15.606], [-9.447, -8.866, 15.928], [-6.829, -3.987, 15.906], [-8.178, -6.464, 15.962], [-1.476, -3.999, 15.97], [-4.141, -3.915, 16.038], [-10.952, -11.21, 16.007], [-2.847, -6.428, 15.993], [-5.504, -6.431, 15.996], [-4.318, -8.866, 16.017], [-5.324, -1.486, 16.08], [-5.82, -11.324, 16.116], [-6.803, -8.662, 16.305], [-2.769, -1.748, 16.317], [-8.41, -11.166, 16.379], [-2.933, -0.071, 18.387], [-5.602, -0.028, 18.4], [-4.208, -2.435, 18.379], [-0.23, -0.063, 18.295], [-6.896, -2.429, 18.227], [-5.527, -4.829, 18.283], [-1.494, -2.448, 18.286], [-8.182, -4.837, 18.287], [-6.857, -7.23, 18.351], [-2.834, -4.858, 18.297], [-9.529, -7.251, 18.29], [-8.206, -9.638, 18.322], [-4.18, -7.281, 18.266], [-10.888, -9.663, 18.292], [-5.546, -9.695, 18.335], [-4.247, -0.858, 20.716], [-6.938, -0.872, 20.683], [-5.592, -3.259, 20.591], [-1.561, -0.894, 20.698], [-8.236, -3.27, 20.645], [-6.865, -5.672, 20.654], [-2.875, -3.29, 20.606], [-9.525, -5.695, 20.624], [-8.18, -8.071, 20.663], [-4.193, -5.736, 20.554], [-2.824, -8.1, 20.596], [-9.548, -10.507, 20.663], [-5.512, -8.113, 20.635], [-4.189, -10.498, 20.625], [-6.895, -10.498, 20.675]]}, "structure_relaxed_in_r2scan": {"lattice_angstrom": [[-8.028, 0.0, 0.0], [-4.014, -12.041, 0.0], [-2.161, -2.928, 39.398]], "species": ["Al", "Al", "Pd", "Pd", "Pd", "Pd", "Pd", "Pd", "Pd", "Pd", "Pd", "Pd", "Pd", "Pd", "Pd", "As", "As", "Al", "Pd", "Pd", "Al", "Al", "Al", "Al", "Pd", "Pd", "Pd", "Pd", "Pd", "Pd", "Pd", "Pd", "Al", "Pd", "Pd", "As", "As", "Pd", "Pd", "As", "As", "As", "Pd", "Al", "Pd", "Al", "Al", "Al", "Al", "Pd", "As", "As", "As", "As", "As", "As", "Al", "Al", "Al", "Al", "Al", "Al", "As", "As", "As", "As", "As", "As", "Al", "Al", "Al", "Al", "Al", "Al", "As", "As", "As", "As", "As", "As", "Al", "Al", "Al", "Al", "Al", "Al", "As", "As", "As", "As", "As", "As", "Al", "Al", "Al", "Al", "Al", "Al", "As", "As", "As", "As", "As", "As", "Al", "Al", "Al", "Al", "Al", "Al", "As", "As", "As", "As", "As", "As", "Al", "Al", "Al", "Al", "Al", "Al", "As", "As", "As", "As", "As", "As", "Al", "Al", "Al", "Pd", "Al", "Al", "Pd", "Pd", "Pd", "Pd", "Pd", "As", "As", "Pd", "As", "As", "Al", "Pd", "Pd", "Pd", "Pd", "Pd", "Pd", "Pd", "Pd", "Pd", "Pd", "Al", "Al", "As", "Al", "As", "Pd", "Pd", "Pd", "Pd", "Pd", "Pd", "Pd", "Pd", "Pd", "Pd", "Pd", "Pd", "Pd", "Al", "Al", "Al", "Pd", "Pd", "Pd", "Pd", "Pd", "Pd", "Pd", "Pd", "Pd", "Pd", "Pd", "Pd", "Pd", "Pd", "Pd", "Pd", "Pd", "Pd", "Pd", "Pd", "Pd", "Pd", "Pd", "Pd", "Pd", "Pd", "Pd", "Pd", "Pd", "Pd"], "cartesian_positions_angstrom": [[-2.126, -1.278, -16.922], [-3.313, -8.381, -16.791], [-7.327, -5.941, -16.488], [-7.467, -1.241, -16.473], [-4.694, -1.18, -16.432], [-7.473, -10.828, -16.435], [-8.755, -8.381, -16.42], [-4.557, -6.059, -16.39], [-8.735, -3.541, -16.433], [-3.324, -3.593, -16.436], [-9.969, -5.98, -16.422], [-5.997, -3.588, -16.352], [-4.819, -10.94, -16.405], [-5.964, -8.458, -16.243], [-10.158, -10.751, -16.243], [-6.033, -6.636, -14.56], [-11.468, -11.92, -14.483], [-7.509, -4.21, -14.421], [-3.833, -9.128, -14.453], [-1.791, -0.834, -14.498], [-3.839, -2.325, -14.432], [-6.307, -10.256, -14.394], [-9.222, -9.44, -14.305], [-3.027, -6.497, -14.314], [-8.514, -6.739, -14.061], [-8.41, -11.832, -14.022], [-6.279, -2.037, -14.021], [-4.759, -4.586, -13.853], [-1.931, -3.95, -13.862], [-5.899, -8.316, -12.798], [-10.573, -10.917, -12.426], [-10.264, -8.095, -12.477], [-1.037, -1.923, -12.403], [-5.34, -11.275, -12.231], [-6.889, -5.375, -12.098], [-3.518, -0.379, -11.83], [-3.421, -4.004, -11.774], [-7.968, -10.005, -11.718], [-4.157, -6.344, -11.648], [-6.834, -2.818, -11.728], [-8.039, -7.496, -11.694], [-4.087, -9.27, -11.269], [-9.052, -4.052, -11.06], [-2.452, -6.03, -9.984], [-2.892, -2.08, -10.139], [-9.782, -10.081, -10.05], [-6.252, -10.098, -9.953], [-5.71, -5.89, -9.87], [-5.403, -2.066, -9.843], [-8.116, -6.464, -9.492], [-1.999, -3.954, -8.585], [-2.1, -0.131, -8.611], [-6.034, -0.02, -8.593], [-10.035, -8.096, -8.538], [-6.039, -8.042, -8.524], [-5.914, -3.971, -8.379], [-0.063, -0.064, -7.2], [-8.021, -3.985, -7.122], [-8.047, -12.023, -7.117], [-8.037, -8.005, -7.068], [-4.023, -8.058, -7.081], [-3.932, -4.01, -7.017], [-8.034, -5.989, -5.677], [-8.028, -2.001, -5.684], [-3.996, -6.05, -5.664], [-4.004, -1.975, -5.658], [-8.032, -10.028, -5.671], [-4.021, -10.097, -5.716], [-6.021, -10.034, -4.257], [-6.021, -6.021, -4.257], [-10.034, -10.034, -4.257], [-2.007, -6.021, -4.257], [-2.007, -2.007, -4.257], [-6.021, -2.007, -4.257], [-6.021, -8.028, -2.838], [-6.021, -4.014, -2.838], [-10.034, -8.028, -2.838], [-2.007, -4.014, -2.838], [-2.007, 0.0, -2.838], [-6.021, 0.0, -2.838], [-4.014, -12.041, -1.419], [-4.014, -8.028, -1.419], [-8.028, -12.041, -1.419], [-8.028, -8.028, -1.419], [-8.028, -4.014, -1.419], [-4.014, -4.014, -1.419], [-4.014, -10.034, 0.0], [-4.014, -6.021, 0.0], [-8.028, -10.034, 0.0], [-8.028, -6.021, 0.0], [-8.028, -2.007, 0.0], [-4.014, -2.007, 0.0], [-6.021, -2.007, 1.419], [-10.034, -10.034, 1.419], [-2.007, -2.007, 1.419], [-6.021, -10.034, 1.419], [-6.021, -6.021, 1.419], [-2.007, -6.021, 1.419], [-10.034, -12.041, 2.838], [-10.034, -8.028, 2.838], [-6.021, -12.041, 2.838], [-6.021, -8.028, 2.838], [-6.021, -4.014, 2.838], [-2.007, -4.014, 2.838], [-4.014, -4.014, 4.257], [-8.028, -12.041, 4.257], [-8.028, -4.014, 4.257], [-4.014, -12.041, 4.257], [-4.014, -8.028, 4.257], [-8.028, -8.028, 4.257], [-4.031, -1.985, 5.68], [-8.017, -10.07, 5.704], [-8.044, -1.988, 5.689], [-4.012, -10.051, 5.724], [-3.986, -6.032, 5.63], [-8.025, -6.026, 5.629], [-6.007, -6.088, 7.001], [-10.012, -6.101, 7.048], [-2.035, -1.982, 7.107], [-6.034, -1.99, 7.106], [-10.016, -10.11, 7.155], [-6.024, -10.107, 7.174], [-5.974, -4.045, 8.38], [-2.005, -4.047, 8.381], [-6.128, -8.033, 8.456], [-9.898, -8.078, 8.509], [-6.076, -0.066, 8.666], [-1.992, -0.068, 8.731], [-4.038, -7.812, 9.61], [-7.99, -4.499, 9.736], [-3.99, -4.369, 9.804], [-7.955, -7.178, 9.922], [-4.068, -0.4, 10.147], [-8.125, -0.994, 10.179], [-6.724, -2.942, 11.187], [-1.412, -3.126, 11.293], [-10.459, -11.298, 11.061], [-9.997, -8.353, 11.333], [-6.037, -11.198, 11.361], [-9.631, -5.845, 11.329], [-6.387, -5.925, 11.346], [-3.996, -6.211, 11.389], [-4.158, -9.492, 11.613], [-4.034, -2.595, 11.532], [-8.166, -9.922, 11.767], [-6.356, -8.258, 12.324], [-4.306, -0.314, 12.692], [-8.186, -1.104, 12.686], [-10.038, -10.151, 13.5], [-5.466, -3.047, 13.663], [-3.458, -7.749, 13.666], [-9.712, -5.452, 13.666], [-6.828, -5.704, 13.688], [-4.726, -10.291, 13.795], [-2.665, -2.683, 13.846], [-8.094, -3.476, 13.667], [-8.691, -7.776, 13.758], [-2.116, -0.237, 13.897], [-4.261, -5.328, 14.09], [-6.335, -0.481, 14.139], [-7.432, -10.017, 14.294], [-8.268, -1.594, 15.594], [-9.458, -8.86, 15.927], [-6.845, -3.981, 15.897], [-8.187, -6.463, 15.958], [-1.478, -3.998, 15.98], [-4.151, -3.923, 16.066], [-10.936, -11.195, 16.045], [-2.853, -6.43, 15.997], [-5.516, -6.421, 15.999], [-4.325, -8.856, 16.026], [-5.322, -1.47, 16.088], [-5.83, -11.314, 16.123], [-6.82, -8.656, 16.317], [-2.774, -1.754, 16.35], [-8.4, -11.153, 16.424], [-2.926, -0.059, 18.411], [-5.605, -0.029, 18.429], [-4.212, -2.423, 18.395], [-0.24, -0.065, 18.279], [-6.898, -2.428, 18.224], [-5.533, -4.824, 18.284], [-1.499, -2.448, 18.303], [-8.187, -4.83, 18.28], [-6.855, -7.222, 18.345], [-2.841, -4.851, 18.308], [-9.529, -7.245, 18.282], [-8.213, -9.627, 18.351], [-4.184, -7.279, 18.27], [-10.886, -9.658, 18.302], [-5.55, -9.685, 18.339], [-4.236, -0.856, 20.739], [-6.938, -0.875, 20.684], [-5.585, -3.259, 20.595], [-1.552, -0.882, 20.695], [-8.228, -3.272, 20.654], [-6.856, -5.673, 20.66], [-2.87, -3.285, 20.609], [-9.518, -5.687, 20.641], [-8.17, -8.063, 20.67], [-4.189, -5.722, 20.563], [-2.815, -8.093, 20.605], [-9.537, -10.501, 20.684], [-5.503, -8.109, 20.64], [-4.182, -10.495, 20.61], [-6.883, -10.492, 20.678]]}}, {"contact_face": "(110)", "contact_strains_percent": [2.7, -3.2], "area_angstrom2": 96.7, "formula": "Al61As54Pd78", "electron_barrier_eV": 0.93, "hole_barrier_eV": 1.07, "interface_energy_J_per_m2": -1.59, "depth_of_the_deepest_atom_whose_bonding_differs_from_the_bulks_angstrom": 4.2, "k_mesh": [4, 2, 1], "largest_force_eV_per_angstrom": 0.064, "relaxation_settled": true, "thickest_mixed_layer_angstrom": 5.8, "contact_atoms": 78, "contact_atoms_over_3.6_angstrom_from_the_semiconductors": 8, "structure_from_the_learned_potential": {"lattice_angstrom": [[8.028, 0.0, 0.0], [0.0, 12.041, 0.0], [-2.988, 3.756, 37.363]], "species": ["Pd", "Pd", "Pd", "Pd", "Pd", "Pd", "Pd", "Pd", "Pd", "As", "Al", "Al", "Al", "Al", "Al", "Al", "Pd", "Pd", "Pd", "Pd", "Pd", "Pd", "Al", "Pd", "As", "Pd", "Pd", "Pd", "As", "Pd", "Pd", "Pd", "As", "As", "Pd", "As", "Pd", "Al", "Pd", "Al", "Al", "Al", "Al", "Pd", "Al", "As", "As", "As", "As", "As", "As", "Al", "Al", "Al", "Al", "Al", "Al", "As", "As", "As", "As", "As", "As", "Al", "Al", "Al", "Al", "Al", "Al", "As", "As", "As", "As", "As", "As", "Al", "Al", "Al", "Al", "Al", "Al", "As", "As", "As", "As", "As", "As", "Al", "Al", "Al", "Al", "Al", "Al", "As", "As", "As", "As", "As", "As", "Al", "Al", "Al", "Al", "Al", "Al", "As", "As", "As", "As", "As", "As", "Al", "Al", "Al", "Al", "Al", "Al", "As", "As", "As", "As", "As", "As", "Al", "Al", "Al", "Al", "Al", "Pd", "Al", "Pd", "As", "Pd", "As", "As", "Pd", "As", "As", "Pd", "Pd", "Pd", "Pd", "Pd", "Pd", "Pd", "Pd", "Al", "Pd", "Pd", "Pd", "Pd", "Pd", "Al", "Al", "Al", "Al", "As", "Pd", "Pd", "Pd", "Pd", "Pd", "Pd", "Pd", "Pd", "Al", "Pd", "Pd", "Pd", "Pd", "Pd", "Pd", "Pd", "Pd", "Pd", "Pd", "Pd", "Pd", "Pd", "Pd", "Pd", "Pd", "Pd", "Pd", "Pd", "Pd", "Pd", "Pd", "Pd", "Pd", "Pd", "Pd", "Pd"], "cartesian_positions_angstrom": [[2.342, 7.643, -16.086], [7.673, 3.729, -15.974], [6.728, 6.304, -15.948], [3.063, 4.946, -15.969], [5.808, 8.921, -15.895], [3.988, 2.298, -15.857], [5.026, 11.703, -15.823], [1.484, 10.39, -15.712], [0.45, 0.965, -15.612], [7.159, 10.699, -14.864], [1.81, 3.083, -14.914], [6.201, 1.844, -14.87], [4.467, 6.725, -14.949], [3.679, 9.593, -14.861], [0.905, 5.831, -14.892], [2.871, 0.325, -14.771], [0.131, 8.243, -14.553], [5.409, 4.33, -14.475], [2.673, 7.858, -13.44], [7.89, 2.987, -13.352], [5.686, 7.923, -13.199], [5.19, 10.761, -13.118], [0.332, 0.383, -13.089], [2.388, 10.823, -12.807], [3.708, 4.15, -12.787], [2.412, 1.833, -12.719], [5.259, 2.2, -12.485], [1.429, 5.207, -12.461], [8.02, 7.28, -12.328], [7.735, 9.836, -12.283], [6.631, 5.294, -12.185], [3.991, 6.316, -11.577], [4.01, 0.262, -11.554], [4.123, 8.886, -11.528], [6.862, 0.112, -11.113], [0.19, 2.291, -11.079], [1.792, 8.431, -10.94], [1.171, 10.791, -10.542], [4.058, 3.796, -10.343], [6.132, 9.877, -10.265], [2.421, 1.891, -9.982], [5.849, 5.994, -9.972], [5.769, 2.034, -9.91], [0.076, 4.614, -9.902], [2.186, 6.01, -9.915], [6.09, 8.03, -8.602], [5.978, 11.942, -8.581], [1.917, 12.004, -8.547], [2.112, 3.909, -8.478], [2.002, 8.034, -8.511], [5.985, 4.012, -8.408], [4.052, 8.083, -7.204], [3.961, 11.948, -7.171], [0.018, 8.027, -7.119], [7.957, 0.007, -7.106], [0.041, 4.023, -7.075], [4.016, 4.057, -6.934], [4.005, 1.943, -5.708], [4.021, 6.116, -5.67], [4.019, 10.015, -5.684], [8.022, 2.004, -5.683], [8.034, 6.03, -5.681], [8.023, 10.036, -5.688], [6.021, 10.034, -4.257], [6.021, 2.007, -4.257], [6.021, 6.021, -4.257], [2.007, 10.034, -4.257], [2.007, 2.007, -4.257], [2.007, 6.021, -4.257], [6.021, 0.0, -2.838], [6.021, 4.014, -2.838], [6.021, 8.028, -2.838], [2.007, 12.041, -2.838], [2.007, 4.014, -2.838], [2.007, 8.028, -2.838], [0.0, 8.028, -1.419], [0.0, 0.0, -1.419], [0.0, 4.014, -1.419], [4.014, 8.028, -1.419], [4.014, 0.0, -1.419], [4.014, 4.014, -1.419], [0.0, 10.034, 0.0], [0.0, 2.007, 0.0], [0.0, 6.021, 0.0], [4.014, 10.034, 0.0], [4.014, 2.007, 0.0], [4.014, 6.021, 0.0], [2.007, 6.021, 1.419], [2.007, 10.034, 1.419], [2.007, 2.007, 1.419], [6.021, 6.021, 1.419], [6.021, 10.034, 1.419], [6.021, 2.007, 1.419], [2.007, 8.028, 2.838], [2.007, 0.0, 2.838], [2.007, 4.014, 2.838], [6.021, 8.028, 2.838], [6.021, 0.0, 2.838], [6.021, 4.014, 2.838], [4.014, 4.014, 4.257], [4.014, 8.028, 4.257], [4.014, 0.0, 4.257], [8.028, 4.014, 4.257], [8.028, 8.028, 4.257], [8.028, 0.0, 4.257], [4.001, 6.014, 5.648], [4.058, 10.033, 5.702], [4.035, 2.014, 5.713], [8.03, 6.013, 5.672], [8.034, 10.051, 5.684], [8.001, 1.998, 5.691], [5.996, 5.998, 7.043], [2.021, 6.077, 7.076], [2.028, 10.013, 7.077], [1.992, 2.065, 7.077], [6.065, 10.02, 7.156], [6.034, 1.977, 7.17], [2.015, 0.033, 8.473], [1.889, 8.042, 8.472], [6.016, 7.964, 8.491], [6.024, 4.034, 8.519], [1.933, 4.06, 8.536], [5.953, 12.008, 8.641], [3.983, 8.215, 9.827], [7.964, 4.555, 9.916], [4.018, 4.028, 9.919], [0.087, 11.791, 9.947], [3.821, 11.783, 10.192], [2.618, 1.974, 10.253], [7.341, 7.603, 10.528], [1.744, 7.659, 10.909], [3.82, 6.058, 11.249], [6.048, 0.147, 11.294], [1.403, 10.166, 11.516], [6.186, 9.625, 11.634], [3.778, 9.834, 11.724], [4.657, 2.416, 11.883], [8.017, 3.167, 12.022], [7.813, 5.744, 12.038], [0.846, 0.829, 12.042], [5.432, 7.396, 12.495], [3.504, 0.481, 12.719], [2.231, 3.22, 12.897], [5.224, 4.695, 12.95], [0.181, 8.446, 12.988], [2.31, 6.208, 13.168], [7.46, 11.153, 13.258], [6.674, 1.556, 13.576], [1.738, 10.754, 13.958], [5.893, 9.484, 14.226], [7.804, 4.011, 14.31], [4.359, 2.504, 14.51], [6.898, 6.603, 14.501], [0.981, 1.386, 14.564], [2.304, 8.271, 14.58], [4.977, 11.841, 14.622], [3.434, 4.933, 14.834], [4.517, 7.272, 15.421], [1.092, 6.107, 15.625], [7.331, 11.61, 15.62], [0.137, 8.768, 15.691], [5.621, 4.686, 15.796], [2.885, 0.593, 15.781], [3.701, 9.986, 15.72], [1.975, 3.317, 15.822], [6.456, 2.172, 16.107], [1.483, 10.728, 17.088], [5.941, 9.412, 17.061], [2.387, 8.043, 17.149], [0.613, 1.392, 17.151], [5.149, 0.078, 17.152], [7.806, 4.068, 17.206], [4.227, 2.686, 17.255], [6.837, 6.754, 17.07], [3.306, 5.39, 17.231], [7.33, 11.404, 18.52], [3.737, 10.072, 18.524], [0.151, 8.726, 18.503], [6.465, 2.058, 18.667], [2.874, 0.702, 18.58], [5.553, 4.721, 18.628], [1.98, 3.4, 18.662], [4.625, 7.412, 18.507], [1.06, 6.073, 18.587], [5.101, 0.036, 19.98], [1.541, 10.724, 19.888], [5.961, 9.417, 19.878], [4.255, 2.712, 20.045], [0.657, 1.407, 19.989], [3.327, 5.426, 20.021], [7.75, 4.07, 20.074], [2.381, 8.068, 19.986], [6.834, 6.702, 19.924]]}, "structure_relaxed_in_r2scan": {"lattice_angstrom": [[8.028, 0.0, 0.0], [0.0, 12.041, 0.0], [-3.004, 3.742, 37.373]], "species": ["Pd", "Pd", "Pd", "Pd", "Pd", "Pd", "Pd", "Pd", "Pd", "As", "Al", "Al", "Al", "Al", "Al", "Al", "Pd", "Pd", "Pd", "Pd", "Pd", "Pd", "Al", "Pd", "As", "Pd", "Pd", "Pd", "As", "Pd", "Pd", "Pd", "As", "As", "Pd", "As", "Pd", "Al", "Pd", "Al", "Al", "Al", "Al", "Pd", "Al", "As", "As", "As", "As", "As", "As", "Al", "Al", "Al", "Al", "Al", "Al", "As", "As", "As", "As", "As", "As", "Al", "Al", "Al", "Al", "Al", "Al", "As", "As", "As", "As", "As", "As", "Al", "Al", "Al", "Al", "Al", "Al", "As", "As", "As", "As", "As", "As", "Al", "Al", "Al", "Al", "Al", "Al", "As", "As", "As", "As", "As", "As", "Al", "Al", "Al", "Al", "Al", "Al", "As", "As", "As", "As", "As", "As", "Al", "Al", "Al", "Al", "Al", "Al", "As", "As", "As", "As", "As", "As", "Al", "Al", "Al", "Al", "Al", "Pd", "Al", "Pd", "As", "Pd", "As", "As", "Pd", "As", "As", "Pd", "Pd", "Pd", "Pd", "Pd", "Pd", "Pd", "Pd", "Al", "Pd", "Pd", "Pd", "Pd", "Pd", "Al", "Al", "Al", "Al", "As", "Pd", "Pd", "Pd", "Pd", "Pd", "Pd", "Pd", "Pd", "Al", "Pd", "Pd", "Pd", "Pd", "Pd", "Pd", "Pd", "Pd", "Pd", "Pd", "Pd", "Pd", "Pd", "Pd", "Pd", "Pd", "Pd", "Pd", "Pd", "Pd", "Pd", "Pd", "Pd", "Pd", "Pd", "Pd", "Pd"], "cartesian_positions_angstrom": [[2.355, 7.65, -16.093], [7.689, 3.749, -15.939], [6.743, 6.32, -15.941], [3.096, 4.959, -15.982], [5.815, 8.917, -15.895], [4.009, 2.307, -15.851], [5.035, 11.714, -15.853], [1.489, 10.396, -15.703], [0.499, 0.998, -15.627], [7.159, 10.705, -14.879], [1.819, 3.105, -14.904], [6.23, 1.857, -14.902], [4.477, 6.755, -14.982], [3.69, 9.596, -14.868], [0.948, 5.842, -14.936], [2.89, 0.329, -14.783], [0.135, 8.236, -14.522], [5.42, 4.344, -14.487], [2.684, 7.85, -13.444], [7.892, 2.919, -13.317], [5.674, 7.899, -13.175], [5.224, 10.79, -13.143], [0.34, 0.31, -13.124], [2.42, 10.823, -12.793], [3.693, 4.147, -12.835], [2.395, 1.816, -12.743], [5.258, 2.22, -12.511], [1.4, 5.163, -12.478], [8.034, 7.226, -12.31], [7.726, 9.799, -12.252], [6.611, 5.273, -12.163], [3.97, 6.299, -11.571], [4.014, 0.324, -11.509], [4.089, 8.965, -11.572], [6.873, 0.104, -11.142], [0.188, 2.295, -11.006], [1.764, 8.409, -10.937], [1.151, 10.79, -10.553], [4.065, 3.758, -10.389], [6.086, 9.888, -10.277], [2.421, 1.87, -9.96], [5.83, 6.002, -9.965], [5.824, 2.042, -9.927], [0.063, 4.641, -9.876], [2.173, 6.01, -9.914], [6.087, 8.038, -8.6], [5.969, 11.941, -8.583], [1.905, 11.992, -8.533], [2.134, 3.924, -8.491], [2.0, 8.03, -8.497], [5.957, 4.012, -8.406], [4.049, 8.084, -7.203], [3.955, 11.951, -7.177], [0.014, 8.012, -7.115], [7.95, 0.003, -7.108], [0.038, 4.0, -7.11], [4.011, 4.074, -6.913], [4.005, 1.943, -5.703], [4.02, 6.128, -5.654], [4.017, 10.019, -5.68], [8.022, 2.003, -5.682], [8.03, 6.007, -5.686], [8.02, 10.029, -5.682], [6.021, 10.034, -4.257], [6.021, 2.007, -4.257], [6.021, 6.021, -4.257], [2.007, 10.034, -4.257], [2.007, 2.007, -4.257], [2.007, 6.021, -4.257], [6.021, 0.0, -2.838], [6.021, 4.014, -2.838], [6.021, 8.028, -2.838], [2.007, 12.041, -2.838], [2.007, 4.014, -2.838], [2.007, 8.028, -2.838], [0.0, 8.028, -1.419], [0.0, 0.0, -1.419], [0.0, 4.014, -1.419], [4.014, 8.028, -1.419], [4.014, 0.0, -1.419], [4.014, 4.014, -1.419], [0.0, 10.034, 0.0], [0.0, 2.007, 0.0], [0.0, 6.021, 0.0], [4.014, 10.034, 0.0], [4.014, 2.007, 0.0], [4.014, 6.021, 0.0], [2.007, 6.021, 1.419], [2.007, 10.034, 1.419], [2.007, 2.007, 1.419], [6.021, 6.021, 1.419], [6.021, 10.034, 1.419], [6.021, 2.007, 1.419], [2.007, 8.028, 2.838], [2.007, 0.0, 2.838], [2.007, 4.014, 2.838], [6.021, 8.028, 2.838], [6.021, 0.0, 2.838], [6.021, 4.014, 2.838], [4.014, 4.014, 4.257], [4.014, 8.028, 4.257], [4.014, 0.0, 4.257], [8.028, 4.014, 4.257], [8.028, 8.028, 4.257], [8.028, 0.0, 4.257], [4.021, 6.013, 5.644], [4.056, 10.037, 5.693], [4.027, 2.014, 5.708], [8.038, 6.01, 5.665], [8.028, 10.052, 5.675], [8.004, 2.002, 5.677], [6.013, 6.002, 7.058], [2.04, 6.062, 7.068], [2.022, 10.033, 7.072], [1.981, 2.049, 7.079], [6.062, 10.016, 7.159], [6.037, 1.984, 7.16], [2.001, 0.043, 8.492], [1.876, 8.044, 8.421], [6.023, 7.97, 8.505], [6.073, 4.036, 8.523], [1.977, 4.043, 8.534], [5.956, 12.016, 8.616], [3.935, 8.239, 9.759], [8.036, 4.555, 9.928], [4.079, 4.065, 9.931], [0.076, 11.703, 9.957], [3.839, 11.78, 10.169], [2.646, 2.042, 10.288], [7.268, 7.668, 10.608], [1.672, 7.564, 10.85], [3.846, 6.096, 11.239], [6.056, 0.294, 11.23], [1.34, 10.082, 11.49], [6.108, 9.693, 11.671], [3.71, 9.823, 11.635], [4.604, 2.471, 11.906], [8.039, 3.148, 12.029], [7.778, 5.72, 12.04], [0.884, 0.818, 12.04], [5.474, 7.391, 12.529], [3.545, 0.459, 12.709], [2.231, 3.213, 12.963], [5.195, 4.73, 13.001], [0.238, 8.366, 13.06], [2.302, 6.206, 13.146], [7.456, 11.141, 13.215], [6.681, 1.513, 13.58], [1.734, 10.751, 13.964], [5.92, 9.489, 14.27], [7.796, 3.987, 14.332], [4.378, 2.488, 14.536], [6.882, 6.606, 14.54], [0.959, 1.38, 14.583], [2.299, 8.275, 14.627], [4.987, 11.842, 14.672], [3.433, 4.978, 14.856], [4.521, 7.279, 15.435], [1.089, 6.108, 15.616], [7.353, 11.592, 15.603], [0.133, 8.766, 15.723], [5.617, 4.678, 15.828], [2.878, 0.585, 15.772], [3.702, 9.989, 15.74], [1.996, 3.315, 15.831], [6.466, 2.151, 16.122], [1.478, 10.722, 17.091], [5.946, 9.413, 17.069], [2.392, 8.048, 17.163], [0.628, 1.39, 17.154], [5.141, 0.073, 17.17], [7.811, 4.078, 17.201], [4.235, 2.678, 17.265], [6.849, 6.754, 17.092], [3.292, 5.388, 17.249], [7.329, 11.405, 18.52], [3.743, 10.076, 18.533], [0.153, 8.725, 18.522], [6.477, 2.064, 18.663], [2.863, 0.707, 18.583], [5.565, 4.72, 18.631], [1.977, 3.39, 18.658], [4.628, 7.403, 18.527], [1.052, 6.072, 18.604], [5.099, 0.037, 19.999], [1.544, 10.72, 19.89], [5.953, 9.406, 19.887], [4.255, 2.716, 20.041], [0.647, 1.408, 20.0], [3.337, 5.418, 20.024], [7.754, 4.066, 20.081], [2.402, 8.062, 19.997], [6.836, 6.698, 19.956]]}}, {"contact_face": "(100)", "contact_strains_percent": [-3.2, -3.2], "area_angstrom2": 64.4, "formula": "Al42As35Pd60", "electron_barrier_eV": 0.98, "hole_barrier_eV": 1.02, "interface_energy_J_per_m2": -1.59, "k_mesh": [4, 4, 1], "largest_force_eV_per_angstrom": 0.08, "relaxation_settled": true, "thickest_mixed_layer_angstrom": 4.6, "contact_atoms": 60, "contact_atoms_over_3.6_angstrom_from_the_semiconductors": 19, "structure_from_the_learned_potential": {"lattice_angstrom": [[8.028, 0.0, 0.0], [0.0, 8.028, 0.0], [-2.256, -1.652, 39.133]], "species": ["Pd", "Pd", "Pd", "Pd", "Pd", "Pd", "Pd", "Pd", "Pd", "Al", "Al", "Al", "Al", "Al", "Pd", "Pd", "Pd", "Pd", "Pd", "Pd", "Pd", "As", "As", "Pd", "As", "Al", "Al", "Al", "Al", "As", "As", "As", "As", "Al", "Al", "Al", "Al", "As", "As", "As", "As", "Al", "Al", "Al", "Al", "As", "As", "As", "As", "Al", "Al", "Al", "Al", "As", "As", "As", "As", "Al", "Al", "Al", "Al", "As", "As", "As", "As", "Al", "Al", "Al", "Al", "As", "As", "As", "As", "Al", "Al", "Al", "Al", "As", "As", "As", "As", "Al", "Al", "Al", "Al", "Pd", "Pd", "As", "As", "Pd", "Pd", "Pd", "Pd", "As", "Pd", "Pd", "Al", "Pd", "Al", "As", "Pd", "Pd", "Pd", "Pd", "Pd", "Pd", "Pd", "Al", "Al", "Al", "Pd", "Pd", "Pd", "Pd", "Pd", "Pd", "Pd", "Pd", "Pd", "Pd", "Pd", "Pd", "Pd", "Pd", "Pd", "Pd", "Pd", "Pd", "Pd", "Pd", "Pd", "Pd", "Pd", "Pd", "Pd", "Pd", "Pd"], "cartesian_positions_angstrom": [[6.597, 3.375, -15.564], [3.953, 3.26, -15.486], [1.254, 3.402, -15.448], [6.634, 6.028, -15.426], [1.247, 0.746, -15.383], [6.599, 0.676, -15.398], [1.292, 6.079, -15.344], [3.936, 0.589, -15.334], [3.974, 5.966, -15.278], [2.711, 4.508, -13.807], [5.266, 1.962, -13.718], [7.914, 4.833, -13.7], [2.495, 7.462, -13.637], [5.401, 7.132, -13.587], [7.757, 2.337, -13.433], [7.869, 7.534, -13.242], [2.635, 1.975, -13.202], [5.479, 4.404, -13.207], [3.675, 5.91, -11.863], [1.414, 4.032, -11.699], [4.539, 0.494, -11.663], [4.119, 3.096, -11.447], [7.914, 6.0, -11.316], [1.715, 7.951, -11.242], [0.065, 1.85, -11.174], [5.635, 6.107, -10.22], [2.26, 2.065, -9.945], [5.96, 1.984, -9.912], [2.17, 5.885, -9.923], [5.993, 4.103, -8.62], [5.976, 7.972, -8.558], [2.048, 8.002, -8.518], [2.048, 3.977, -8.401], [8.012, 0.004, -7.141], [7.97, 4.035, -7.129], [4.041, 8.013, -7.073], [4.09, 4.007, -7.067], [4.02, 6.013, -5.662], [4.02, 1.996, -5.668], [8.026, 6.032, -5.697], [8.011, 2.016, -5.711], [6.021, 2.007, -4.257], [6.021, 6.021, -4.257], [2.007, 2.007, -4.257], [2.007, 6.021, -4.257], [6.021, 4.014, -2.838], [6.021, 0.0, -2.838], [2.007, 4.014, -2.838], [2.007, 0.0, -2.838], [0.0, 0.0, -1.419], [0.0, 4.014, -1.419], [4.014, 0.0, -1.419], [4.014, 4.014, -1.419], [0.0, 2.007, 0.0], [0.0, 6.021, 0.0], [4.014, 2.007, 0.0], [4.014, 6.021, 0.0], [2.007, 6.021, 1.419], [2.007, 2.007, 1.419], [6.021, 6.021, 1.419], [6.021, 2.007, 1.419], [2.007, 0.0, 2.838], [2.007, 4.014, 2.838], [6.021, 0.0, 2.838], [6.021, 4.014, 2.838], [4.014, 4.014, 4.257], [4.014, 0.0, 4.257], [8.028, 4.014, 4.257], [8.028, 0.0, 4.257], [4.011, 6.014, 5.666], [3.975, 2.023, 5.708], [8.027, 6.015, 5.695], [8.065, 2.004, 5.674], [6.042, 2.038, 7.021], [5.998, 5.988, 7.086], [2.026, 5.996, 7.098], [1.979, 2.01, 7.196], [6.04, 0.041, 8.434], [2.153, 7.965, 8.539], [6.01, 3.978, 8.534], [1.888, 4.052, 8.589], [0.014, 7.911, 9.817], [4.01, 3.724, 9.93], [7.789, 4.538, 10.142], [4.25, 0.071, 10.127], [2.046, 7.575, 11.225], [1.969, 4.348, 11.242], [4.201, 5.841, 11.354], [0.938, 1.899, 11.374], [6.241, 1.176, 11.358], [3.516, 1.914, 11.589], [7.371, 6.456, 11.674], [7.631, 3.6, 12.556], [5.324, 2.838, 13.014], [2.66, 6.022, 13.317], [0.183, 0.634, 13.377], [5.658, 7.937, 13.425], [5.454, 5.318, 13.448], [2.761, 0.514, 13.799], [0.267, 5.7, 13.846], [3.025, 3.465, 13.888], [4.692, 1.726, 15.164], [7.133, 4.1, 15.366], [4.236, 7.048, 15.362], [6.905, 7.046, 15.384], [1.567, 1.86, 15.486], [1.538, 7.084, 15.54], [7.153, 1.552, 15.744], [4.496, 4.434, 15.74], [1.649, 4.415, 15.862], [5.698, 5.702, 17.496], [5.731, 3.012, 17.469], [5.67, 0.348, 17.476], [3.019, 5.734, 17.482], [3.08, 3.057, 17.429], [3.022, 0.402, 17.473], [0.307, 5.695, 17.571], [0.355, 3.033, 17.613], [0.327, 0.347, 17.577], [4.362, 4.382, 19.559], [4.364, 1.703, 19.536], [4.355, 7.052, 19.556], [1.702, 4.381, 19.599], [1.7, 1.695, 19.581], [1.683, 7.043, 19.59], [7.029, 4.38, 19.595], [7.029, 1.684, 19.598], [7.02, 7.049, 19.609], [3.017, 3.038, 21.618], [3.02, 0.322, 21.595], [3.017, 5.7, 21.661], [0.353, 3.047, 21.647], [0.34, 0.342, 21.651], [0.351, 5.705, 21.678], [5.709, 3.064, 21.598], [5.687, 0.366, 21.625], [5.699, 5.731, 21.662]]}, "structure_relaxed_in_r2scan": {"lattice_angstrom": [[8.028, 0.0, 0.0], [0.0, 8.028, 0.0], [-2.278, -1.642, 39.221]], "species": ["Pd", "Pd", "Pd", "Pd", "Pd", "Pd", "Pd", "Pd", "Pd", "Al", "Al", "Al", "Al", "Al", "Pd", "Pd", "Pd", "Pd", "Pd", "Pd", "Pd", "As", "As", "Pd", "As", "Al", "Al", "Al", "Al", "As", "As", "As", "As", "Al", "Al", "Al", "Al", "As", "As", "As", "As", "Al", "Al", "Al", "Al", "As", "As", "As", "As", "Al", "Al", "Al", "Al", "As", "As", "As", "As", "Al", "Al", "Al", "Al", "As", "As", "As", "As", "Al", "Al", "Al", "Al", "As", "As", "As", "As", "Al", "Al", "Al", "Al", "As", "As", "As", "As", "Al", "Al", "Al", "Al", "Pd", "Pd", "As", "As", "Pd", "Pd", "Pd", "Pd", "As", "Pd", "Pd", "Al", "Pd", "Al", "As", "Pd", "Pd", "Pd", "Pd", "Pd", "Pd", "Pd", "Al", "Al", "Al", "Pd", "Pd", "Pd", "Pd", "Pd", "Pd", "Pd", "Pd", "Pd", "Pd", "Pd", "Pd", "Pd", "Pd", "Pd", "Pd", "Pd", "Pd", "Pd", "Pd", "Pd", "Pd", "Pd", "Pd", "Pd", "Pd", "Pd"], "cartesian_positions_angstrom": [[6.608, 3.363, -15.596], [3.964, 3.236, -15.502], [1.258, 3.388, -15.494], [6.654, 6.018, -15.438], [1.261, 0.733, -15.413], [6.609, 0.676, -15.425], [1.307, 6.078, -15.35], [3.943, 0.564, -15.359], [3.989, 5.939, -15.278], [2.702, 4.486, -13.828], [5.271, 1.93, -13.721], [7.914, 4.832, -13.707], [2.511, 7.448, -13.626], [5.427, 7.13, -13.625], [7.766, 2.325, -13.437], [7.884, 7.557, -13.23], [2.632, 1.969, -13.226], [5.467, 4.378, -13.235], [3.664, 5.838, -11.842], [1.387, 4.023, -11.747], [4.529, 0.39, -11.697], [4.129, 2.974, -11.424], [7.902, 5.983, -11.302], [1.738, 7.986, -11.244], [0.066, 1.875, -11.144], [5.645, 6.118, -10.229], [2.215, 2.121, -9.912], [5.969, 2.007, -9.926], [2.093, 5.887, -9.936], [5.984, 4.113, -8.609], [5.977, 7.983, -8.57], [2.052, 8.017, -8.518], [2.029, 4.015, -8.365], [8.01, 0.02, -7.15], [7.955, 4.053, -7.109], [4.044, 8.022, -7.084], [4.084, 4.017, -7.057], [4.023, 6.027, -5.656], [4.023, 1.998, -5.665], [8.024, 6.054, -5.688], [8.009, 2.021, -5.701], [6.021, 2.007, -4.257], [6.021, 6.021, -4.257], [2.007, 2.007, -4.257], [2.007, 6.021, -4.257], [6.021, 4.014, -2.838], [6.021, 0.0, -2.838], [2.007, 4.014, -2.838], [2.007, 0.0, -2.838], [0.0, 0.0, -1.419], [0.0, 4.014, -1.419], [4.014, 0.0, -1.419], [4.014, 4.014, -1.419], [0.0, 2.007, 0.0], [0.0, 6.021, 0.0], [4.014, 2.007, 0.0], [4.014, 6.021, 0.0], [2.007, 6.021, 1.419], [2.007, 2.007, 1.419], [6.021, 6.021, 1.419], [6.021, 2.007, 1.419], [2.007, 0.0, 2.838], [2.007, 4.014, 2.838], [6.021, 0.0, 2.838], [6.021, 4.014, 2.838], [4.014, 4.014, 4.257], [4.014, 0.0, 4.257], [8.028, 4.014, 4.257], [8.028, 0.0, 4.257], [4.017, 6.013, 5.658], [3.974, 2.023, 5.696], [8.028, 6.016, 5.684], [8.061, 2.006, 5.669], [6.036, 2.035, 7.028], [6.002, 5.992, 7.087], [2.03, 6.002, 7.086], [1.979, 2.005, 7.188], [6.024, 0.037, 8.416], [2.134, 7.967, 8.526], [6.01, 3.984, 8.533], [1.884, 4.054, 8.56], [-0.003, 7.945, 9.817], [4.001, 3.788, 9.914], [7.822, 4.526, 10.114], [4.219, 0.065, 10.101], [2.036, 7.598, 11.281], [1.99, 4.41, 11.252], [4.229, 5.884, 11.349], [0.852, 1.89, 11.304], [6.213, 1.112, 11.432], [3.483, 1.956, 11.536], [7.433, 6.444, 11.666], [7.645, 3.611, 12.526], [5.312, 2.841, 12.974], [2.708, 6.034, 13.334], [0.186, 0.661, 13.389], [5.691, 7.917, 13.48], [5.472, 5.329, 13.462], [2.758, 0.505, 13.808], [0.302, 5.688, 13.864], [2.986, 3.446, 13.867], [4.686, 1.739, 15.129], [7.13, 4.074, 15.364], [4.268, 7.049, 15.384], [6.944, 7.036, 15.399], [1.552, 1.86, 15.485], [1.569, 7.093, 15.552], [7.142, 1.54, 15.758], [4.478, 4.44, 15.737], [1.631, 4.408, 15.87], [5.689, 5.692, 17.507], [5.732, 3.005, 17.471], [5.674, 0.347, 17.498], [3.014, 5.735, 17.497], [3.085, 3.051, 17.411], [3.022, 0.403, 17.474], [0.302, 5.686, 17.584], [0.361, 3.024, 17.635], [0.328, 0.345, 17.594], [4.358, 4.38, 19.573], [4.357, 1.707, 19.564], [4.351, 7.049, 19.577], [1.701, 4.371, 19.618], [1.706, 1.687, 19.597], [1.686, 7.034, 19.606], [7.02, 4.372, 19.623], [7.026, 1.681, 19.619], [7.018, 7.036, 19.625], [3.007, 3.046, 21.668], [3.011, 0.323, 21.657], [3.013, 5.698, 21.72], [0.35, 3.039, 21.697], [0.338, 0.33, 21.7], [0.347, 5.691, 21.724], [5.704, 3.06, 21.662], [5.684, 0.353, 21.676], [5.694, 5.722, 21.723]]}}, {"contact_face": "(110)", "contact_strains_percent": [2.7, -3.2], "area_angstrom2": 64.4, "formula": "Al38As32Pd56", "electron_barrier_eV": 0.96, "hole_barrier_eV": 1.04, "interface_energy_J_per_m2": -1.41, "depth_of_the_deepest_atom_whose_bonding_differs_from_the_bulks_angstrom": 4.3, "k_mesh": [6, 2, 1], "largest_force_eV_per_angstrom": 0.104, "relaxation_settled": true, "thickest_mixed_layer_angstrom": 5.3, "contact_atoms": 56, "contact_atoms_over_3.6_angstrom_from_the_semiconductors": 13, "structure_from_the_learned_potential": {"lattice_angstrom": [[4.014, 4.014, 0.0], [-8.028, 8.028, 0.0], [3.598, -4.368, 36.124]], "species": ["Pd", "Pd", "Pd", "Pd", "Pd", "Pd", "Al", "Al", "Al", "Al", "Pd", "Pd", "As", "Al", "Pd", "Pd", "Pd", "Pd", "Pd", "Al", "Pd", "Pd", "Pd", "Al", "As", "Pd", "Pd", "As", "Pd", "Al", "Al", "As", "As", "As", "As", "As", "Al", "Al", "Al", "Al", "As", "As", "As", "As", "Al", "Al", "Al", "Al", "As", "As", "As", "As", "Al", "Al", "Al", "Al", "As", "As", "As", "As", "Al", "Al", "Al", "Al", "As", "As", "As", "As", "Al", "Al", "Al", "Al", "As", "As", "As", "As", "Al", "Al", "Al", "Al", "As", "As", "As", "Pd", "As", "Pd", "Pd", "Pd", "Al", "Al", "Pd", "Pd", "Pd", "Pd", "Al", "Al", "Pd", "Pd", "Pd", "Pd", "Pd", "Al", "Pd", "Pd", "Pd", "Pd", "Pd", "Pd", "Pd", "Pd", "Pd", "Pd", "Pd", "Pd", "Pd", "Pd", "Pd", "Pd", "Pd", "Pd", "Pd", "Pd", "Pd", "Pd", "Pd", "Pd"], "cartesian_positions_angstrom": [[-2.07, 9.301, -16.574], [-4.107, 7.284, -16.565], [3.348, 3.806, -16.446], [-1.483, 4.647, -16.461], [0.514, 6.713, -16.392], [1.299, 1.777, -16.293], [-1.097, 2.114, -15.527], [-3.845, 4.99, -15.477], [-1.86, 7.054, -15.41], [-6.342, 7.478, -15.149], [1.016, 4.298, -15.147], [-4.25, 9.548, -14.925], [-1.088, 4.365, -14.044], [1.839, 2.441, -13.912], [-3.975, 6.992, -13.846], [-0.356, 0.453, -13.766], [-1.826, 9.075, -13.762], [1.333, 6.54, -13.492], [-1.386, 6.522, -12.91], [-3.513, 4.751, -12.458], [-5.871, 8.669, -12.303], [-3.73, 10.412, -11.935], [1.622, 3.592, -11.734], [-3.17, 8.011, -11.737], [-0.064, 1.58, -11.58], [-1.269, 3.852, -11.512], [-4.994, 6.267, -11.329], [0.253, 5.798, -11.233], [-2.218, 6.164, -10.284], [-5.382, 9.973, -10.076], [-1.802, 1.962, -9.73], [-2.669, 10.127, -9.582], [-1.959, 4.169, -8.665], [-2.072, 7.923, -8.571], [2.059, 3.876, -8.502], [-6.022, 8.175, -8.4], [-3.976, 4.005, -7.22], [-0.019, 4.026, -7.151], [-3.981, 7.965, -7.035], [3.99, 4.062, -7.011], [-0.014, 2.063, -5.656], [0.006, 6.036, -5.73], [-4.015, 5.95, -5.684], [-4.004, 10.024, -5.677], [-2.007, 10.034, -4.257], [2.007, 2.007, -4.257], [-2.007, 2.007, -4.257], [-2.007, 6.021, -4.257], [-6.021, 8.028, -2.838], [2.007, 4.014, -2.838], [-2.007, 4.014, -2.838], [-2.007, 8.028, -2.838], [0.0, 8.028, -1.419], [-4.014, 8.028, -1.419], [0.0, 0.0, -1.419], [0.0, 4.014, -1.419], [-4.014, 6.021, 0.0], [-4.014, 10.034, 0.0], [0.0, 2.007, 0.0], [0.0, 6.021, 0.0], [-2.007, 2.007, 1.419], [-2.007, 6.021, 1.419], [-2.007, 10.034, 1.419], [2.007, 2.007, 1.419], [-2.007, 4.014, 2.838], [-2.007, 8.028, 2.838], [-6.021, 8.028, 2.838], [2.007, 4.014, 2.838], [0.0, 0.0, 4.257], [0.0, 4.014, 4.257], [-4.014, 4.014, 4.257], [-4.014, 8.028, 4.257], [-0.056, 2.024, 5.693], [0.004, 6.01, 5.677], [-3.964, 6.006, 5.702], [-4.003, 10.041, 5.692], [1.967, 2.166, 7.043], [-1.954, 9.965, 7.09], [-2.052, 2.185, 7.162], [-1.959, 5.767, 7.152], [-6.238, 8.064, 8.437], [-1.941, 7.852, 8.398], [1.781, 4.191, 8.534], [-4.487, 9.766, 9.094], [-2.08, 3.967, 8.933], [-0.117, 6.69, 9.632], [-1.744, 9.882, 9.824], [-0.17, 0.371, 9.829], [-3.772, 7.469, 10.031], [1.312, 2.408, 10.264], [-0.899, 3.09, 10.952], [-2.685, 5.454, 11.007], [1.325, 4.826, 11.006], [-5.814, 8.3, 11.164], [-1.126, 7.857, 11.468], [-3.789, 10.366, 11.546], [-3.421, 7.934, 12.451], [-5.435, 5.968, 12.578], [0.955, 7.104, 12.514], [-0.192, 0.631, 12.557], [1.876, 2.593, 12.603], [-0.772, 5.162, 12.726], [-0.582, 2.957, 13.88], [-3.082, 5.514, 13.864], [1.473, 4.899, 13.94], [-1.207, 7.553, 13.987], [-5.827, 8.278, 13.996], [-3.802, 10.256, 14.015], [-5.476, 5.906, 15.377], [-2.868, 3.242, 15.366], [-0.158, 0.573, 15.354], [-3.498, 7.892, 15.377], [-0.839, 5.24, 15.374], [1.838, 2.577, 15.381], [-1.178, 7.578, 16.804], [1.502, 4.921, 16.743], [-3.821, 10.238, 16.814], [-3.172, 5.574, 16.775], [-0.511, 2.91, 16.734], [-5.826, 8.239, 16.787], [-0.855, 5.235, 18.167], [1.851, 2.572, 18.14], [-3.494, 7.893, 18.219], [-2.85, 3.254, 18.174], [-0.156, 0.569, 18.106], [-5.491, 5.892, 18.201]]}, "structure_relaxed_in_r2scan": {"lattice_angstrom": [[4.014, 4.014, 0.0], [-8.028, 8.028, 0.0], [3.611, -4.358, 36.121]], "species": ["Pd", "Pd", "Pd", "Pd", "Pd", "Pd", "Al", "Al", "Al", "Al", "Pd", "Pd", "As", "Al", "Pd", "Pd", "Pd", "Pd", "Pd", "Al", "Pd", "Pd", "Pd", "Al", "As", "Pd", "Pd", "As", "Pd", "Al", "Al", "As", "As", "As", "As", "As", "Al", "Al", "Al", "Al", "As", "As", "As", "As", "Al", "Al", "Al", "Al", "As", "As", "As", "As", "Al", "Al", "Al", "Al", "As", "As", "As", "As", "Al", "Al", "Al", "Al", "As", "As", "As", "As", "Al", "Al", "Al", "Al", "As", "As", "As", "As", "Al", "Al", "Al", "Al", "As", "As", "As", "Pd", "As", "Pd", "Pd", "Pd", "Al", "Al", "Pd", "Pd", "Pd", "Pd", "Al", "Al", "Pd", "Pd", "Pd", "Pd", "Pd", "Al", "Pd", "Pd", "Pd", "Pd", "Pd", "Pd", "Pd", "Pd", "Pd", "Pd", "Pd", "Pd", "Pd", "Pd", "Pd", "Pd", "Pd", "Pd", "Pd", "Pd", "Pd", "Pd", "Pd", "Pd"], "cartesian_positions_angstrom": [[-2.096, 9.325, -16.58], [-4.112, 7.298, -16.573], [3.33, 3.799, -16.424], [-1.488, 4.642, -16.494], [0.509, 6.719, -16.406], [1.275, 1.79, -16.279], [-1.126, 2.108, -15.547], [-3.861, 5.013, -15.535], [-1.855, 7.049, -15.431], [-6.347, 7.487, -15.186], [0.975, 4.309, -15.168], [-4.26, 9.519, -14.904], [-1.164, 4.367, -14.082], [1.861, 2.476, -13.931], [-3.946, 6.974, -13.857], [-0.346, 0.464, -13.756], [-1.806, 9.056, -13.789], [1.397, 6.432, -13.398], [-1.355, 6.531, -12.882], [-3.535, 4.681, -12.516], [-5.865, 8.704, -12.304], [-3.712, 10.428, -11.913], [1.58, 3.533, -11.731], [-3.137, 8.021, -11.76], [-0.081, 1.555, -11.53], [-1.29, 3.835, -11.506], [-4.97, 6.266, -11.377], [0.257, 5.734, -11.186], [-2.239, 6.162, -10.255], [-5.35, 9.972, -10.054], [-1.822, 1.957, -9.699], [-2.622, 10.155, -9.59], [-1.968, 4.143, -8.629], [-2.07, 7.949, -8.569], [2.066, 3.869, -8.48], [-6.01, 8.194, -8.39], [-3.981, 4.016, -7.207], [-0.014, 4.029, -7.144], [-3.974, 7.979, -7.032], [4.0, 4.066, -7.005], [-0.012, 2.066, -5.648], [0.004, 6.041, -5.718], [-4.016, 5.96, -5.673], [-4.001, 10.031, -5.664], [-2.007, 10.034, -4.257], [2.007, 2.007, -4.257], [-2.007, 2.007, -4.257], [-2.007, 6.021, -4.257], [-6.021, 8.028, -2.838], [2.007, 4.014, -2.838], [-2.007, 4.014, -2.838], [-2.007, 8.028, -2.838], [0.0, 8.028, -1.419], [-4.014, 8.028, -1.419], [0.0, 0.0, -1.419], [0.0, 4.014, -1.419], [-4.014, 6.021, 0.0], [-4.014, 10.034, 0.0], [0.0, 2.007, 0.0], [0.0, 6.021, 0.0], [-2.007, 2.007, 1.419], [-2.007, 6.021, 1.419], [-2.007, 10.034, 1.419], [2.007, 2.007, 1.419], [-2.007, 4.014, 2.838], [-2.007, 8.028, 2.838], [-6.021, 8.028, 2.838], [2.007, 4.014, 2.838], [0.0, 0.0, 4.257], [0.0, 4.014, 4.257], [-4.014, 4.014, 4.257], [-4.014, 8.028, 4.257], [-0.047, 2.018, 5.68], [0.008, 6.008, 5.669], [-3.982, 6.002, 5.686], [-4.0, 10.045, 5.69], [1.974, 2.138, 7.059], [-1.961, 9.967, 7.108], [-2.034, 2.123, 7.158], [-1.975, 5.792, 7.119], [-6.238, 8.059, 8.431], [-1.962, 7.847, 8.374], [1.715, 4.15, 8.528], [-4.457, 9.744, 9.154], [-2.076, 3.948, 8.824], [-0.108, 6.772, 9.668], [-1.674, 9.838, 9.841], [-0.199, 0.389, 9.804], [-3.744, 7.471, 10.057], [1.275, 2.408, 10.328], [-0.955, 3.137, 10.918], [-2.694, 5.453, 11.032], [1.332, 4.822, 11.008], [-5.818, 8.299, 11.148], [-1.15, 7.851, 11.533], [-3.764, 10.382, 11.564], [-3.439, 7.938, 12.468], [-5.431, 5.976, 12.598], [0.958, 7.107, 12.532], [-0.197, 0.643, 12.528], [1.884, 2.6, 12.617], [-0.761, 5.164, 12.736], [-0.576, 2.962, 13.858], [-3.072, 5.515, 13.867], [1.496, 4.891, 13.943], [-1.212, 7.569, 14.022], [-5.841, 8.286, 13.969], [-3.819, 10.268, 14.016], [-5.486, 5.932, 15.372], [-2.851, 3.245, 15.356], [-0.145, 0.577, 15.34], [-3.506, 7.906, 15.37], [-0.822, 5.251, 15.372], [1.833, 2.586, 15.39], [-1.172, 7.588, 16.801], [1.5, 4.94, 16.742], [-3.815, 10.244, 16.819], [-3.16, 5.581, 16.766], [-0.51, 2.929, 16.733], [-5.814, 8.251, 16.78], [-0.866, 5.256, 18.185], [1.853, 2.588, 18.139], [-3.475, 7.892, 18.216], [-2.852, 3.274, 18.166], [-0.162, 0.591, 18.087], [-5.473, 5.893, 18.18]]}}], "notes_on_the_results": {"notes": ["in all of its cells the two crystals have mixed, so the interface isn't abrupt: the barrier there is that of the mixed layer found, and not of the contact's own crystal and face, and the interface energy includes the heat of that reaction, as far as this thin cell and short search let it go", "the search could add or remove atoms at the chemical potentials given, as if from a reservoir, and the interface energy includes what that gained; had the two crystals been their only source, with pure elements left over, the same cells would give −1.15 J/m², or less if those elements reacted in turn"]}, "run_times": ["structure search with the learned potential PET-MAD, 8 runs (126 to 206 atoms): 493 to 911 s each on 16 vCPUs (AMD EPYC, Intel Xeon).", "r²SCAN relaxation in our DFT code, 4 runs (126 to 206 atoms): 109 to 380 s each on 16 vCPUs (AMD EPYC).", "r²SCAN single point in our DFT code (206 atoms): 341 s on 60 vCPUs (AMD EPYC).", "r²SCAN single point in our DFT code (193 atoms): 185 s on 60 vCPUs (AMD EPYC).", "r²SCAN single point in our DFT code, 2 runs (126 to 137 atoms): 167 to 410 s each on 16 vCPUs (Intel Xeon)."]}